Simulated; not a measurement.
{"film": "amorphous In–Ga–Zn oxide (In:Ga:Zn = 2:3:1)", "defect": "one H in an oxygen vacancy", "method": "Plane-wave PAW DFT in VASP 6.6.1, with the potentials In_d, Ga_d_GW, Zn, O and H, at 450 eV, in a periodic amorphous cell of about 72 metal atoms, made self-consistent at the one k-point (¼, ¼, ¼). Each run begins with a rough one in PBEsol, which in a charged cell gives a BRMIX warning, as it starts from neutral atoms. Every run is a single point at a structure that r²SCAN relaxed in our DFT code, in a cell that a learned potential had quenched. A defect's structure is a minimum from a search about one site. It needn't be the lowest there, nor its charge the stable one. The cell has one defect for about 100 O, and a uniform background cancels any charge. Its O are matched to the perfect film's by the least movement, which also names any vacant site, and a distance from the defect is from the nearest of that site and its H. r²SCAN and LAK are meta-GGAs, and HSE06 is a screened hybrid. A shift is a core electron's binding energy, as XPS sees it, less its element's mean in the perfect cell. An initial-state shift has no hole, and is that of the depth of r²SCAN's 1s level, for the metals too. A shift with the hole comes from the cost in total energy of taking an electron from one atom's O 1s, In 3d, Ga 2p or Zn 2p shell and out of the cell, while the valence electrons relax, without spin, and the atoms and the other core electrons are held. That cost less the 1s level's depth is set against its mean over eight O, or two atoms of that metal, drawn at random from the perfect cell, and the difference is added to the initial-state shift. A defect's cell is aligned with the perfect one on the levels of the half of the atoms that lie furthest from the defect. The atoms described are any hydroxyl's O, the nearest metal to any H on metal and, where electrons are trapped, the nearby metal or pair of metals whose spheres gain most s electrons in r²SCAN. Beside an H, those must also match the metals that hold the electrons in our DFT code. If that leaves no O or no metal, the most changed one is added, which is that within 4 Å whose 1s level the defect moves most, up or down. In, Ga and Zn count as bonded to O within 2.65, 2.35 and 2.5 Å, and to H within 2.45, 2.2 and 2.25, and H to O within 1.3.", "film's_making": "The film is modelled by 8 cubic, periodic and stoichiometric cells of 174 atoms, with no surface and no hydrogen of their own. A learned potential cooled each from a melt, at 10 K/ps from 1,900 to 700 K, at no pressure. r²SCAN relaxed the cells to zero pressure, though a cube keeps a shear stress of about 1 GPa, and aged them: it put a vacancy (neutral, and +2) or a proton at each O, or a hydride beside each metal atom, relaxed, undid that and relaxed again, and kept any form that was over 0.04 eV lower with no O–O or metal–metal bond. A wider search can still find lower ones. A sputtered or ALD film isn't made so, and its structure may differ.", "known_errors": "An initial-state shift can have the wrong sign beside a defect: in our first 450 or so defects, r²SCAN's hole added 0.4 to 1.0 eV at a hydroxyl, and took 0.3 to 1.0 eV from a metal with trapped electrons, 0.2 ± 0.1 from a hydride's metal and 0.1 ± 0.2 from an O beside a vacancy. Beside a charged defect that was alone, with no free carriers, the shifts would be roughly 0.2 eV higher for each positive charge and lower for each negative one, which can be 100% of them, and that isn't added. The few drawn atoms leave the zero of the shifts with a hole unsure by about 0.04 eV, or 8% of a shift of 0.5 eV. In five defects' cells, a cutoff of 600 eV or four k-points moved r²SCAN's shifts by at most 0.01 eV, or 2% of their mean size. Between gases, such shifts were within about 5% of those of PySCF with all electrons, though each metal had only two or three gases. No larger cell was tried, and no second code has repeated a film.", "lab_check": "Against hydroxyls' measured O 1s shifts in eight crystalline hydroxides and oxyhydroxides, r²SCAN's were 14% (0.16 eV) off on average, mostly too small, which passes our bar of 25%. LAK's and HSE06's were 12% off. In amorphous InGaZnO₄, ZnGa₂O₄ and ZnAl₂O₄, seven separations of O 1s from a metal's line, less the same in that metal's own oxide, were 92% (0.23 eV) off in r²SCAN, which misses that bar, though the sources themselves scatter by 0.1 to 0.3 eV. The shifts of metal–metal bonds in GaSe and InSe had the right sign and were 33% too small, but are too few for a test. No shift at a vacancy or a hydride was checked.", "series": "XPS shifts: single H atoms in oxygen vacancies in amorphous In–Ga–Zn oxide (In:Ga:Zn = 2:3:1)", "cell": {"name": "cell 5, site 104", "atoms_with_no_defect": "In24 Ga36 Zn12 O102", "side_Å": 12.95, "film's_density_g/cm³": 5.81}, "charge": "+1", "hydrogen_is": "H on metal", "metals_about_the_vacant_site_in_the_perfect_film": "In2Ga2", "atoms_within_4_Å_of_the_defect_or_described_below,_by_their_numbers_in_this_cell,_xyz_in_Å": "the vacant site: -0.27 -0.10 0.15; H 173: 0.00 0.00 0.00; Ga 48: 1.59 0.20 -0.22; In 6: -2.02 0.96 -0.91; Ga 45: -1.13 -2.44 -0.33; O 146: -2.56 -1.10 -0.77; O 118: -1.62 -1.99 1.53; In 5: -1.27 0.85 2.53; O 96: 1.94 1.80 -1.03; O 131: 2.47 0.43 1.37; O 108: 2.44 -1.15 -1.16; O 105: -2.86 0.88 1.18; O 140: -0.88 2.81 -0.69; O 87: -1.02 0.90 -2.79; O 172: 0.58 -3.09 0.03; O 169: 0.13 -0.37 3.39; O 119: -0.63 -2.37 -2.19; O 137: -0.17 2.53 2.30; In 7: 0.51 2.44 -2.36; Ga 32: 1.83 0.09 3.04; Zn 65: 0.31 3.49 0.73; In 12: -3.60 -1.43 1.16; In 1: 1.44 -2.94 -1.93", "atoms": [{"line": "O 1s of atom 105", "is": "the most changed O within 4 Å", "neighbours_(and_how_many_O_each_metal_has)": "Ga at 1.95 Å (4 O), In at 2.09 Å (4 O), In at 2.26 Å (5 O), In at 2.43 Å (6 O)", "from_the_defect_Å": 2.96, "in_the_perfect_film": "Ga at 1.90 Å (4 O), In at 2.11 Å (5 O), In at 2.27 Å (6 O), In at 2.41 Å (6 O)", "moved_from_there_Å": 0.06, "initial-state_shift_in_r²SCAN_eV": 0.99, "of_which_the_change_from_the_perfect_film_eV": 0.52, "shift_with_the_hole_eV": {"r²SCAN": 0.68, "LAK": 0.7, "HSE06": 0.73}}, {"line": "Ga 2p of atom 48", "is": "the nearest metal to an H on metal", "neighbours": "O at 1.83, 1.84 and 1.85 Å; H at 1.62 Å; nearest metal Ga at 3.19 Å", "from_the_defect_Å": 1.62, "in_the_perfect_film": "O at 1.84, 1.84, 1.85 and 1.87 Å; nearest metal Ga at 3.21 Å", "moved_from_there_Å": 0.07, "initial-state_shift_in_r²SCAN_eV": -0.08, "of_which_the_change_from_the_perfect_film_eV": 0.12, "shift_with_the_hole_eV": {"r²SCAN": -0.21, "LAK": -0.26, "HSE06": -0.23}}], "other_atoms_within_4_Å": {"columns": "the atom (and its neighbours), its distance from the defect in Å, its initial-state shift in r²SCAN, and the change in that from the perfect film, in eV", "rows": ["In 6 (5 O and 1 H, was 6 O) 2.31 0.45 0.55", "Ga 45 (5 O) 2.54 0.04 0.14", "O 146 (In3Ga) 2.67 0.32 0.34", "O 118 (InGa2) 2.70 0.48 0.11", "In 5 (4 O, was 5 O) 2.75 0.26 0.33", "O 96 (InGaZn, was InGaZn2) 2.85 -0.43 -0.29", "O 131 (Ga2Zn) 2.86 0.02 0.00", "O 108 (InGa2) 2.94 0.05 -0.04", "O 140 (In3Zn) 3.02 -0.03 0.32", "O 87 (In2GaZn) 3.10 -0.40 0.15", "O 172 (In2Ga) 3.10 -0.38 0.13", "O 169 (In2Ga) 3.27 0.13 0.31", "O 119 (InGaZn) 3.28 -0.66 0.08", "O 137 (InGaZn) 3.40 -0.27 0.15", "In 7 (6 O) 3.44 -0.04 0.05", "Ga 32 (4 O) 3.55 -0.03 0.08", "Zn 65 (4 O) 3.58 -0.03 0.11", "In 12 (6 O) 3.72 0.26 0.16", "In 1 (6 O) 3.80 -0.05 0.02"]}, "initial-state_shifts_in_r²SCAN_of_the_cell's_101_O": {"mean_change_from_the_perfect_film_of_the_12_within_4_Å_eV": 0.15, "greatest_eV": {"here": 0.99, "at_the_same_sites_in_the_perfect_film": 1.01}, "number_over_+0.8_eV": {"here": 3, "at_the_same_sites_in_the_perfect_film": 2}}, "rough_addition_to_the_shifts_beside_the_defect_if_it_were_alone,_with_no_background_or_free_carriers,_as_a_point_charge_in_the_film's_calculated_static_permittivity_eV": 0.2, "mean_seconds_for_one_hole_on_16_vCPUs,_with_the_last_two_starting_from_r²SCAN's_orbitals": {"the start in PBEsol": 249, "r²SCAN": 430, "LAK": 531, "HSE06": 2890}, "run_times": ["r²SCAN ground state, with core levels and field gradients, in VASP, 2 runs (174 atoms): 768 to 772 s each on 16 vCPUs (AMD EPYC, Intel Xeon).", "single points with a core hole in r²SCAN, then LAK, then HSE06, in VASP, 2 runs (174 atoms): 3,355 to 4,848 s each on 16 vCPUs (AMD EPYC).", "LAK ground state, with core levels and field gradients, in VASP (174 atoms): 947 s on 16 vCPUs (AMD EPYC).", "HSE06 ground state, with core levels and field gradients, in VASP (174 atoms): 3,416 s on 16 vCPUs (AMD EPYC)."]}